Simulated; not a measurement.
{"formula": "Ni2SiO4", "space_group": "Fd-3m", "property": "relaxed structure and ground state", "method": {"name": "MS2", "program": "VASP 6.6.1", "in_general": "The crystal is relaxed with density functional theory in VASP, a plane-wave PAW code, using MS2, a meta-GGA functional, with spin. DFT starts from a learned potential's guess (PET-MAD or PET-OMat) where that lies near the starting structure, and from the starting structure too where the guess goes far. A few collinear magnetic orders are tried wherever a moment survives, and the relaxation keeps the starting symmetry unless such an order lowers it. All this is at 0 K, for perfectly ordered crystals, without zero-point energy, spin–orbit coupling, a Hubbard U or long-range dispersion forces. VASP gives the energies, forces and stresses, and our own optimiser moves the atoms and the cell, with the stress corrected for the finite cutoff. In our tests, runs on one structure settled in states up to 0.17 eV per atom apart, and volumes were up to 8% too small."}, "values": {"volume_Å3_per_atom": 9.26, "density_g_per_cm3": 5.37, "formation_energy_eV_per_atom": -1.832, "band_gap_eV": 2.67, "least_direct_gap_eV": 2.71, "magnetic_order": "antiferromagnetic", "net_spin_moment_μB_per_formula_unit": 0.0, "largest_atomic_spin_moment_μB": 1.64}, "structure": {"origin_choice": 2, "cell": {"a": 8.034}, "sites": [["Ni", "16c", 0, 0, 0], ["Si", "8b", 0.375, 0.375, 0.375], ["O", "32e", 0.256, 0.256, 0.256]], "relaxed_in": "MS2", "starting_structure": "a measured one from the Crystallography Open Database", "before_relaxation": {"space_group": "Fd-3m", "origin_choice": 2, "cell": {"a": 8.045}, "sites": [["Ni", "16c", 0, 0, 0], ["Si", "8b", 0.375, 0.375, 0.375], ["O", "32e", 0.2561, 0.2561, 0.2561]]}}, "measured": ["Measured at 293 K: a = 8.045 Å (Yamanaka, Physics and Chemistry of Minerals, 1986; COD 9005817). That crystal was made under high pressure. The relaxed volume is 0.4% smaller. In the measured cell, the relaxed fractional coordinates put every atom within 0.01 Å of its measured place."], "notes_on_the_results": {"notes": ["Relaxed Ni₂SiO₄: space group Fd-3m, 14 atoms in the primitive cell, 9.26 Å³ per atom, 5.37 g/cm³", "Neighbours: Ni has 6 O at 2.06 Å [NiO₆ octahedron]. Si has 4 O at 1.66 Å [SiO₄ tetrahedron]. O has 1 Si at 1.66 Å and 3 Ni at 2.06 Å. The shortest Ni–Ni distance is 2.84 Å, Ni–Si 3.33 Å and Si–Si 3.48 Å.", "Formation energy: −1.832 eV per atom, from ferromagnetic fcc Ni (space group Fm-3m), Si (space group Fd-3m) and O₂ molecules.", "Magnetism: antiferromagnetic, with no net moment. Spins are opposed in 1/3 of the Ni–Ni pairs at 2.84 Å. The spins form (100) layers 2.0 Å apart, two up and two down. The moments within atomic spheres, whose radii are about 0.4 of each atom's shortest bond and so grow with it, are Ni ±1.64; O ±0.11 and ±0.04 μB.", "This is the lowest state found from seven collinear starts. On the structure relaxed from parallel spins, rougher runs with fewer k-points give the states these energies in meV per Ni, by the share of Ni–Ni pairs that are opposed: 1/4 at 2.84 Å and half at 4.92 Å, −5.2; this order (1/3 at 2.84 Å and 2/3 at 4.92 Å), −5.2; 2/3 at 2.84 Å and 1/3 at 4.92 Å, −1.2; parallel, 0. With the full k-points, and relaxed only where that promised a gain, this state lies 6.3 meV per Ni below parallel spins. Relaxing this order promised next to no gain, so its structure is the one to which the parallel start relaxed. The list leaves out further states, from +7.0 up.", "Band gap (MS2): 2.67 eV, indirect. The least direct gap is 2.71 eV. That is in the zone of the magnetic cell, which is twice as large as the crystal's primitive cell and folds its bands."]}, "run_times": {"this_calculation": ["VASP, MS2 single point, 9 runs: from 2.3 min (14 atoms, 4×4×4 k-mesh, light settings) to 22 min (28 atoms, 32 k-points, spin-polarised, light settings) on 4 vCPUs (AMD EPYC), summing to 1.8 h.", "VASP, MS2 single point (28 atoms, 108 k-points, spin-polarised): 12 min on 16 vCPUs (Intel Xeon).", "The learned potential PET-OMat, finite-difference Hessian to precondition DFT's relaxation (14 atoms): 10 s on 4 vCPUs (AMD EPYC).", "VASP, MS2 relaxation (14 atoms, 4×4×4 k-mesh, spin-polarised, 3 steps): 11 min on 16 vCPUs (AMD EPYC).", "VASP, MS2 single point with band energies (28 atoms, 108 k-points, bands at 49 k-points, spin-polarised): 33 min on 16 vCPUs (Intel Xeon).", "Together these used 22 vCPU-hours."]}}